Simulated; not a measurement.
{"formula": "Mg2Mo3O8", "space_group": "P6_3mc", "property": "point defect", "of": {"defect": "F on O's site", "site": ["O", "6c", 0.4875, 0.5125, 0.5806]}, "method": {"name": "r²SCAN supercell at one k-point, searched from several starting structures in PBEsol, corrected for its size, and set against HSE06's band edges", "program": "VASP 6.6.1, with our DFT code for the band edges and the permittivity, and pydefect 0.10.1 for the correction", "known_error": "Twenty donors' levels were 0.15 eV from measured ones on average, but the seven deeper than 0.1 eV were 0.4 off and the worst 1.4; formation energies were 0.5 eV off for Schottky and Frenkel pairs, nearly all in halides, and a like calculation of neutral oxygen vacancies was 0.8 eV off."}, "notes": ["Only the nearest neighbours are listed, so longer bonds may be left out. In such a compound of Mo, HSE06's gap may be too wide as well as too narrow, and the levels' depths err with it. The edges' error also passes into the formation energies of charged states, and of those with a shallow or localised carrier.", "The remaining notes are on the crystal's structure and ground state.", "The gap in r²SCAN is typically 20 to 30% too narrow, by our tests."], "caution": "Some of these results are doubtful; see the notes after them.", "values": {"host_band_gap_eV": 2.98, "stable_charges": [1, 0], "further_charges_may_be_stable": true, "transition_levels": [{"charges": "+1/0", "above_valence_band_eV": null, "below_conduction_band_eV": null}], "formation_energy_with_fermi_level_at_valence_band_top_eV": {"+1": -0.91, "0": null}, "formation_energy_with_fermi_level_in_mid_gap_eV": 0.58, "growth_for_these_energies": {"favours_the_defect": "most", "chemical_potentials_from_elements_at_0_K_eV": {"F": -4.18, "O": -3.17}, "in_equilibrium_with": ["elemental Mo", "solid MoO₂ from the Materials Project", "solid MgF₂ from the Materials Project"]}, "unpaired_electrons": {"+1": 0, "0": 1}}, "structure": {"cell": {"a": 5.754, "c": 9.923}, "sites": [["Mg", "2b", "1/3", "2/3", 0], ["Mg", "2b", "1/3", "2/3", 0.4355], ["Mo", "6c", 0.1455, 0.8545, 0.6968], ["O", "2a", 0, 0, 0.0543], ["O", "2b", "1/3", "2/3", 0.8024], ["O", "6c", 0.1674, 0.8326, 0.3138], ["O", "6c", 0.4875, 0.5125, 0.5806]], "relaxed_in": "r²SCAN", "starting_structure": "a measured one from the Crystallography Open Database"}, "ground_state": {"method": "r²SCAN", "program": "our DFT code", "energy_above_hull_meV_per_atom": 0, "magnetic_order": "none"}, "notes_on_the_results": {"notes": ["Charges from +1 to −1 were calculated, in a supercell of 78 atoms whose images lie 9.9 Å apart. There, at one mean-value k-point, away from Γ, VASP relaxed ten defect structures with PBEsol, and then, with r²SCAN, the best at each charge that the defect held. A relaxation stops, often at its first step in the second functional, once it is predicted to gain under 4 meV more in the first or 8 meV in the second, and that gain is counted. One that runs out of steps may have up to 50 meV left. The size correction (after Kumagai and Oba) uses a static permittivity of 6.8 to 13.8 by axis. Of three sites it is on the one that is lowest at a charge of +1, by 0.44 and 0.67 eV in PBEsol. Its other charges were started only there, and on another site its levels may differ. Of the four sites that O has, only three were calculated.", "Aligned by the mean electrostatic potential, HSE06's valence-band top lies 0.58 eV below r²SCAN's, and its conduction-band bottom 0.41 eV above r²SCAN's, whose gap is 1.99 eV with the supercell's settings. Unless it is said below, a deep level stays put while those edges move, so its depth changes by that edge's shift.", "It isn't known whether the defect can turn negative.", "At a charge of +1, it has 2 Mg at 1.98 to 2.20 Å and 2 Mo at 2.28 Å, where O had 2 Mg at 1.96 to 2.11 Å and 2 Mo at 2.08 Å. At a charge of 0 the defect has the localised electron. 39% of its orbital is on one Mo, with 28% in all on two more Mo and 19% in all on two O nearby. The first Mo's 5 bonds to O, of 1.89 to 2.16 Å, change by between −0.01 and +0.06 Å, and its bond to F, of 2.28 Å, hardly changes.", "The following capture's numbers are only for information, and aren't settled, since the energy of one of its two charges isn't. At a charge of 0 the defect can capture a hole from the valence-band top, which frees 2.07 eV. The atoms then move, by 0.9 amu^½ Å in mass-weighted distance, and give 0.54 eV to phonons, so the emission peaks at 1.53 eV. Of that relaxation, 0.21 eV is the correction for the cell's size, mostly for the ions' polarisation beyond it. The motion and its forces are only those within the cell. By the forces that set off that motion, the phonons' mean energy is 80 meV, and so the Huang–Rhys factor is 6.7. That makes the band 0.49 eV wide at half its height in the cold, and 0.51 eV at 300 K. The two states' parabolas cross 1.1 eV up, which is the classical barrier to capture without light. Any error in HSE06's gap passes into these energies.", "At a charge of −1 the extra electrons spread widely from each of the search's usual starting structures that settled in PBEsol, whose conduction band lies too low. So four distorted starting structures were relaxed again at a k-point where that band lies 0.06 eV higher. None gave a settled structure with those electrons localised in the gap. A DX centre isn't ruled out.", "At a charge of 0 the electron is loosely trapped. In our tests such ones came out up to 1.1 eV deeper than in HSE06, so that charge's energy and levels aren't settled.", "These numbers aren't settled, and are only for information. With the Fermi level at the valence-band top, the formation energy came out at 1.16 eV at a charge of 0. A localised carrier's energy is from an orbital of the distorted cell without it, and moves with its band edge from r²SCAN to HSE06. Counted from the valence-band top, the runs put the level (+1/0) at 2.07 eV.", "F₂ and O₂ are taken as no richer than at 1000 K and 1 bar, and all else is at 0 K. With the Fermi level less than 0.91 eV above the valence-band top its energy is below zero, so it would form until it had pushed the Fermi level back."]}, "run_times": {"this_property": ["Our DFT code, r²SCAN single point (26 atoms, 48 k-points): 14 s on 4 vCPUs (Intel Xeon).", "Our DFT code, HSE06 single point with band energies (26 atoms, 48 k-points, bands at 1 k-point): 59 s on 16 vCPUs (AMD EPYC).", "Our DFT code, r²SCAN single point with band energies (26 atoms, 75 k-points, bands at 4 k-points): 21 s on 4 vCPUs (Intel Xeon).", "Our DFT code, r²SCAN DFPT Γ-point phonons, permittivity and Born charges with their ground state (26 atoms, 75 k-points, further k-points of its own for the field's response): 3.0 min on 16 vCPUs (Intel Xeon).", "pydefect, finite-size charge corrections, 16 runs: 2 to 5 s each on 4 vCPUs (AMD EPYC), summing to 51 s.", "Its runs, timed or not, include those on the perfect crystal, and any on an element, but not those behind its hull of competing phases."]}}